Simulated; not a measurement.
{"formula": "C8H11FeO5", "space_group": "P2_1/m", "property": "Raman spectrum", "method": {"name": "harmonic modes at Γ, from force constants by displacements in r²SCAN+rVV10", "program": "The DFT code, with our own scripts for the modes and their symmetries", "known_error": "In our tests on 11 magnets with a gap, ten of them with a U, half of 62 measured Raman lines were met within 1.2%, and nine in ten within 3.8%."}, "notes": ["Only a few kinds of bond are examined in naming a mode's motion, so it may also stretch others.", "At third order the DFT code takes a magnet only in a GGA without a U, whose gap is usually far too narrow, and the response may then be several times too large.", "Scattering by magnons is left out.", "Wavevectors q are in the reciprocal axes of the conventional cell.", "The remaining notes are on the crystal's structure and ground state.", "Without a U, the gap in r²SCAN+rVV10 of a compound with moments on an open d shell can be several times too narrow.", "r²SCAN+rVV10 can choose the wrong magnetic order, or give one to a crystal that really has none."], "caution": "Some of these results are doubtful; see the notes after them.", "structure": {"cell": {"a": 7.713, "b": 6.885, "c": 8.499, "beta": 107.2}, "sites": [["Fe", "2a", 0, 0, 0], ["H", "2e", 0.1698, 0.25, 0.1923], ["H", "2e", 0.4381, 0.25, 0.0583], ["H", "2e", 0.5813, 0.25, 0.5515], ["H", "4f", 0.1499, 0.5622, 0.6033], ["H", "4f", 0.2853, 0.0625, 0.503], ["H", "4f", 0.4283, 0.0619, 0.8083], ["H", "4f", 0.4345, 0.0585, 0.2928], ["C", "2e", 0.5629, 0.25, 0.1626], ["C", "2e", 0.713, 0.25, 0.5246], ["C", "2e", 0.7165, 0.25, 0.0845], ["C", "2e", 0.8484, 0.25, 0.6953], ["C", "4f", 0.28, 0.5672, 0.5755], ["C", "4f", 0.436, 0.5665, 0.7355], ["O", "2e", 0.1169, 0.25, 0.0742], ["O", "4f", 0.1024, 0.5877, 0.2371], ["O", "4f", 0.227, 0.5873, 0.9485]], "relaxed_in": "r²SCAN+rVV10", "starting_structure": "a measured one from the Crystallography Open Database"}, "values": {"lines_allowed_by_symmetry": 72, "strongest_line_cm-1": null, "strongest_line_percent_of_area": null, "strongest_line_efficiency_1e-9_per_cm_per_sr": null, "total_efficiency_1e-9_per_cm_per_sr": null, "lines": [{"frequency_cm-1": 36, "symmetry": "Bg", "kinetic_energy_and_motion": "O 81%, C 16%"}, {"frequency_cm-1": 74, "symmetry": "Ag", "kinetic_energy_and_motion": "O 51%, C 43%"}, {"frequency_cm-1": 113, "symmetry": "Bg", "kinetic_energy_and_motion": "C 65%, H 18%, O 16%; turns C₈H₁₀O₄ groups"}, {"frequency_cm-1": 129, "symmetry": "Bg", "kinetic_energy_and_motion": "C 54%, O 34%; shifts C₈H₁₀O₄ groups"}, {"frequency_cm-1": 148, "symmetry": "Bg", "kinetic_energy_and_motion": "O 56%, C 32%; bends C₈H₁₀O₄ groups"}, {"frequency_cm-1": 152, "symmetry": "Ag", "kinetic_energy_and_motion": "C 57%, O 30%"}, {"frequency_cm-1": 162, "symmetry": "Ag", "kinetic_energy_and_motion": "C 59%, O 31%; shifts C₈H₁₀O₄ groups"}, {"frequency_cm-1": 201, "symmetry": "Ag", "kinetic_energy_and_motion": "O 46%, C 43%; bends C₈H₁₀O₄ groups"}, {"frequency_cm-1": 206, "symmetry": "Bg", "kinetic_energy_and_motion": "O 67%, C 22%; bends C₈H₁₀O₄ groups"}, {"frequency_cm-1": 214, "symmetry": "Bg", "kinetic_energy_and_motion": "O 71%, C 17%; bends C₈H₁₀O₄ groups"}, {"frequency_cm-1": 220, "symmetry": "Ag", "kinetic_energy_and_motion": "O 75%, H 18%; shifts OH groups"}, {"frequency_cm-1": 236, "symmetry": "Ag", "kinetic_energy_and_motion": "C 45%, O 39%, H 16%"}, {"frequency_cm-1": 283, "symmetry": "Bg", "kinetic_energy_and_motion": "O 49%, C 38%; bends C₈H₁₀O₄ groups"}, {"frequency_cm-1": 353, "symmetry": "Ag", "kinetic_energy_and_motion": "O 84%; shifts OH groups"}, {"frequency_cm-1": 371, "symmetry": "Bg", "kinetic_energy_and_motion": "C 37%, H 35%, O 28%; bends C₈H₁₀O₄ groups"}, {"frequency_cm-1": 392, "symmetry": "Ag", "kinetic_energy_and_motion": "C 45%, H 36%, O 20%; bends C₈H₁₀O₄ groups"}, {"frequency_cm-1": 414, "symmetry": "Ag", "kinetic_energy_and_motion": "C 47%, H 27%, O 26%; bends C₈H₁₀O₄ groups"}, {"frequency_cm-1": 433, "symmetry": "Ag", "kinetic_energy_and_motion": "O 39%, C 36%, H 25%; bends C₈H₁₀O₄ groups"}, {"frequency_cm-1": 437, "symmetry": "Bg", "kinetic_energy_and_motion": "C 59%, H 22%, O 19%; bends C₈H₁₀O₄ groups"}, {"frequency_cm-1": 455, "symmetry": "Ag", "kinetic_energy_and_motion": "H 69%, O 28%; turns OH groups"}, {"frequency_cm-1": 502, "symmetry": "Bg", "kinetic_energy_and_motion": "O 76%; shifts OH groups"}, {"frequency_cm-1": 567, "symmetry": "Bg", "kinetic_energy_and_motion": "O 63%, C 29%; bends C₈H₁₀O₄ groups"}, {"frequency_cm-1": 569, "symmetry": "Ag", "kinetic_energy_and_motion": "C 57%, H 24%, O 19%; bends C₈H₁₀O₄ groups"}, {"frequency_cm-1": 603, "symmetry": "Ag", "kinetic_energy_and_motion": "O 50%, C 36%; bends C₈H₁₀O₄ groups"}, {"frequency_cm-1": 609, "symmetry": "Bg", "kinetic_energy_and_motion": "O 66%, C 24%; bends C₈H₁₀O₄ groups"}, {"frequency_cm-1": 630, "symmetry": "Ag", "kinetic_energy_and_motion": "C 51%, O 25%, H 23%; bends C₈H₁₀O₄ groups"}, {"frequency_cm-1": 765, "symmetry": "Ag", "kinetic_energy_and_motion": "C 61%, O 27%; bends C₈H₁₀O₄ groups"}, {"frequency_cm-1": 785, "symmetry": "Ag", "kinetic_energy_and_motion": "C 53%, O 36%; bends C₈H₁₀O₄ groups"}, {"frequency_cm-1": 791, "symmetry": "Bg", "kinetic_energy_and_motion": "H 67%, C 32%; bends C₈H₁₀O₄ groups"}, {"frequency_cm-1": 806, "symmetry": "Bg", "kinetic_energy_and_motion": "H 85%; turns OH groups"}, {"frequency_cm-1": 842, "symmetry": "Ag", "kinetic_energy_and_motion": "C 51%, H 26%, O 23%; bends C₈H₁₀O₄ groups"}, {"frequency_cm-1": 858, "symmetry": "Ag", "kinetic_energy_and_motion": "C 69%, H 26%; bends C₈H₁₀O₄ groups"}, {"frequency_cm-1": 929, "symmetry": "Bg", "kinetic_energy_and_motion": "C 56%, H 42%; stretches C–C"}, {"frequency_cm-1": 940, "symmetry": "Bg", "kinetic_energy_and_motion": "H 70%, C 30%; bends C₈H₁₀O₄ groups"}, {"frequency_cm-1": 942, "symmetry": "Ag", "kinetic_energy_and_motion": "C 51%, O 25%, H 24%; stretches C–C"}, {"frequency_cm-1": 950, "symmetry": "Ag", "kinetic_energy_and_motion": "C 57%, H 26%, O 17%"}, {"frequency_cm-1": 1047, "symmetry": "Ag", "kinetic_energy_and_motion": "C 52%, H 46%"}, {"frequency_cm-1": 1056, "symmetry": "Ag", "kinetic_energy_and_motion": "C 58%, H 31%; bends C₈H₁₀O₄ groups"}, {"frequency_cm-1": 1081, "symmetry": "Bg", "kinetic_energy_and_motion": "H 86%; bends C₈H₁₀O₄ groups"}, {"frequency_cm-1": 1094, "symmetry": "Bg", "kinetic_energy_and_motion": "H 52%, C 47%"}, {"frequency_cm-1": 1105, "symmetry": "Ag", "kinetic_energy_and_motion": "C 53%, H 44%; bends C₈H₁₀O₄ groups"}, {"frequency_cm-1": 1154, "symmetry": "Bg", "kinetic_energy_and_motion": "C 57%, H 42%"}, {"frequency_cm-1": 1200, "symmetry": "Bg", "kinetic_energy_and_motion": "H 62%, C 36%; bends C₈H₁₀O₄ groups"}, {"frequency_cm-1": 1222, "symmetry": "Ag", "kinetic_energy_and_motion": "H 74%, C 24%; bends C₈H₁₀O₄ groups"}, {"frequency_cm-1": 1270, "symmetry": "Ag", "kinetic_energy_and_motion": "H 74%, C 25%; bends C₈H₁₀O₄ groups"}, {"frequency_cm-1": 1294, "symmetry": "Ag", "kinetic_energy_and_motion": "H 78%, C 20%; bends C₈H₁₀O₄ groups"}, {"frequency_cm-1": 1301, "symmetry": "Bg", "kinetic_energy_and_motion": "H 74%, C 26%; bends C₈H₁₀O₄ groups"}, {"frequency_cm-1": 1305, "symmetry": "Bg", "kinetic_energy_and_motion": "H 60%, C 40%; bends C₈H₁₀O₄ groups"}, {"frequency_cm-1": 1330, "symmetry": "Ag", "kinetic_energy_and_motion": "H 57%, C 36%; bends C₈H₁₀O₄ groups"}, {"frequency_cm-1": 1339, "symmetry": "Bg", "kinetic_energy_and_motion": "H 65%, C 35%; bends C₈H₁₀O₄ groups"}, {"frequency_cm-1": 1350, "symmetry": "Bg", "kinetic_energy_and_motion": "H 71%, C 29%; bends C₈H₁₀O₄ groups"}, {"frequency_cm-1": 1366, "symmetry": "Ag", "kinetic_energy_and_motion": "H 57%, C 37%; bends C₈H₁₀O₄ groups"}, {"frequency_cm-1": 1377, "symmetry": "Ag", "kinetic_energy_and_motion": "H 63%, C 37%; bends C₈H₁₀O₄ groups"}, {"frequency_cm-1": 1415, "symmetry": "Ag", "kinetic_energy_and_motion": "C 57%, O 28%, H 15%; stretches C–O symmetrically"}, {"frequency_cm-1": 1438, "symmetry": "Ag", "kinetic_energy_and_motion": "C 57%, O 33%; stretches C–O symmetrically"}, {"frequency_cm-1": 1450, "symmetry": "Bg", "kinetic_energy_and_motion": "H 92%; bends C₈H₁₀O₄ groups"}, {"frequency_cm-1": 1468, "symmetry": "Ag", "kinetic_energy_and_motion": "H 86%; bends C₈H₁₀O₄ groups"}, {"frequency_cm-1": 1471, "symmetry": "Bg", "kinetic_energy_and_motion": "H 90%; bends C₈H₁₀O₄ groups"}, {"frequency_cm-1": 1490, "symmetry": "Ag", "kinetic_energy_and_motion": "H 91%; bends C₈H₁₀O₄ groups"}, {"frequency_cm-1": 1507, "symmetry": "Bg", "kinetic_energy_and_motion": "C 71%, O 26%; stretches C–O antisymmetrically"}, {"frequency_cm-1": 1599, "symmetry": "Bg", "kinetic_energy_and_motion": "C 70%, O 29%; stretches C–O antisymmetrically"}, {"frequency_cm-1": 2925, "symmetry": "Ag", "kinetic_energy_and_motion": "H 93%; stretches C–H"}, {"frequency_cm-1": 2996, "symmetry": "Ag", "kinetic_energy_and_motion": "H 93%; stretches C–H"}, {"frequency_cm-1": 2999, "symmetry": "Bg", "kinetic_energy_and_motion": "H 94%; stretches C–H"}, {"frequency_cm-1": 3004, "symmetry": "Ag", "kinetic_energy_and_motion": "H 94%; stretches C–H"}, {"frequency_cm-1": 3014, "symmetry": "Bg", "kinetic_energy_and_motion": "H 94%; stretches C–H"}, {"frequency_cm-1": 3020, "symmetry": "Ag", "kinetic_energy_and_motion": "H 94%; stretches C–H"}, {"frequency_cm-1": 3057, "symmetry": "Bg", "kinetic_energy_and_motion": "H 91%; stretches C–H antisymmetrically"}, {"frequency_cm-1": 3061, "symmetry": "Ag", "kinetic_energy_and_motion": "H 91%; stretches C–H antisymmetrically"}, {"frequency_cm-1": 3087, "symmetry": "Bg", "kinetic_energy_and_motion": "H 91%; stretches C–H antisymmetrically"}, {"frequency_cm-1": 3090, "symmetry": "Ag", "kinetic_energy_and_motion": "H 91%; stretches C–H antisymmetrically"}, {"frequency_cm-1": 3776, "symmetry": "Ag", "kinetic_energy_and_motion": "H 94%; stretches O–H"}], "optical_modes_by_where_symmetry_allows_them": {"Raman": "40Ag + 32Bg", "infrared": "34Au + 41Bu"}}, "ground_state": {"method": "r²SCAN+rVV10", "program": "dft", "energy_above_hull_meV_per_atom": 104, "magnetic_order": "antiferromagnetic"}, "notes_on_the_results": {"notes": ["The run for the Raman lines' strengths gave no result.", "Its harmonic spectrum, by frozen waves, leaves it unsettled whether any mode is imaginary. The lowest came out at 20i cm⁻¹ at q = (1/2, 0, 0)."]}, "run_times": {"this_property": ["r²SCAN+rVV10 finite-difference Γ-point phonons with their ground state (50 atoms, 36 k-points, spin-polarised): 48 min on 16 vCPUs (Intel Xeon).", "PBEsol single point (50 atoms, 24 k-points, spin-polarised): 15 s on 16 vCPUs (Intel Xeon).", "PBEsol DFPT Raman tensors and χ⁽²⁾ with their ground state (50 atoms, 36 k-points, 4×4×4 k-mesh for the field's response in a reduced basis, spin-polarised): 1.9 h on 16 vCPUs (Intel Xeon).", "Together these used 43 vCPU-hours."]}}